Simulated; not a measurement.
{"material": "amorphous SiO₂/largely crystalline HfO₂ with an oxide layer of 50% B and 50% In", "family": "dipole layers between amorphous silica and largely crystalline hafnia", "design": {"dopant": "B", "codopant": "In", "share": 50}, "added_cations_1e14_per_cm2": {"B": 3.63, "In": 3.63}, "method": "Learned potentials made this structure. NEP89 quenched the two films, and PET-MAD relaxed them, and then, with every mass set to 25 u, melted the middle of the stack at 5000 K, held it at 3200 K for 4.5 ps, cooled it to 1400 K in 9 ps and then to 100 K, and relaxed it. r²SCAN at 500 eV (PAW, Γ point, dipole correction) then relaxed it for up to 12 steps, towards 0.12 eV/Å. Atoms tagged 0 stayed where the potentials put them, and those tagged 2 moved as one body. The undoped stacks' and crystalline oxides' values were calculated beforehand in the DFT code, with the same PAW files. A threshold shift is the vacuum step of a blank, which is the same stack with a layer of HfO₂, less this stack's.", "check_against_measurements": "This method missed its check: for six elements, differences between mean shifts were 0.32 V off, where 0.25 was allowed and predicting no change gives 0.44. That supports a large change's direction, and not its size. The other quantities are unchecked. No measured shift was compared for B. No measured shift was compared for In.", "limits": "There is no silicon channel, gate metal or fixed charge, and the layer was put at the interface by hand. The potentials have no explicit long-range electrostatics. PET-MAD's energies favour large dipoles more than r²SCAN's do, so it probably exaggerates differences between layers. The slab's free faces can set its gap. The melt's height is fixed by an assumed volume for each oxide, which the added thickness mostly repeats.", "note": "This is one small glass. Its step scatters from glass to glass by 0.6 to 1.2 V, depending on the layer, so only the mean of many is a prediction. A state's shares are as the DFT code divides it among the atoms, and another division would give other shares.", "zero_of_the_shifts": "The blank only adds HfO₂ to HfO₂, which should shift nothing, yet its vacuum step lies 0.26 ± 0.05 V from that of the stack with no layer, for an unknown cause. So the zero of these shifts is unsure by about that much, and those from the blank were mostly more negative than the measured ones. This layer's mean shift is negative from the blank and positive from the stack with no layer, so the calculation doesn't show which way it moves a threshold.", "threshold_shift_of_all_cells_V": {"mean": -0.071, "standard_error": 0.074, "cells": 126, "mean_from_the_stack_with_no_layer": 0.189}, "r2SCAN": {"vacuum_step_hafnia_less_silica_eV": -1.474, "slab_gap_eV": 3.111, "highest_filled_state_shares": {"O": 0.95, "Si": 0.0, "Hf": 0.05, "In": 0.0, "B": 0.0}, "lowest_empty_state_shares": {"O": 0.53, "Si": 0.03, "Hf": 0.04, "In": 0.38, "B": 0.02}, "threshold_shift_V": -0.134, "largest_force_left_eV_per_angstrom": 0.118, "dopants": {"B": {"effective_coordination_number": 3.2, "oxygen_bond_angstrom": 1.4, "share_of_its_oxygens_on_Si": 0.08, "share_of_its_oxygens_on_Hf": 0.92}, "In": {"effective_coordination_number": 4.27, "oxygen_bond_angstrom": 2.107, "share_of_its_oxygens_on_Si": 0.5, "share_of_its_oxygens_on_Hf": 0.5}}, "Si_O_Si_bridges": 44, "oxygens_on_one_Si": 8, "O_O_bonds": 0}, "structure_from_the_learned_potentials": {"cell_angstrom": [10.5, 10.5, 29.0], "elements": "O O O Si O Si O Si O O O Si Si O Si O Si O O Si O O O Si Si O O O Si Si O Si O Si O Si O Si O Si O O Si O Si O O O O Si O O O O O O O O O O Si O Si O Si O O O O O Si O Hf Hf O Hf O O O O O O Hf O Hf Hf O Hf O Hf O O O O O Hf Hf Hf O O Hf O Hf O O O O Hf Hf O O O Hf O O O Hf O O Hf O O O Hf O O O O O O Hf O Hf O O O Hf O O Hf O O Hf O O In B O O O O B O O B O O O O B In In In O", "tags": "11101001101000111110100100000011100101010110010010110101001111001000111022211212212212111122111211121212112121212212112221222121211121221212122111111111111111111111", "positions_angstrom": [[2.598, 5.902, 10.082], [3.543, 1.901, 11.708], [4.719, 0.278, 10.003], [3.048, 6.274, 8.611], [5.9, 6.034, 10.132], [3.704, 4.766, 6.146], [3.866, 1.414, 7.656], [3.492, 0.419, 11.046], [3.604, 8.511, 14.324], [5.513, 8.206, 5.531], [6.842, 4.843, 12.357], [8.765, 9.824, 6.464], [5.03, 0.634, 8.473], [2.208, 0.648, 5.707], [2.649, 9.663, 13.653], [7.184, 0.006, 12.032], [5.685, 7.325, 9.199], [8.465, 8.178, 11.961], [8.365, 1.428, 10.035], [8.962, 6.721, 6.655], [3.867, 6.941, 12.211], [8.94, 5.704, 7.935], [10.147, 10.12, 5.62], [2.584, 6.032, 11.697], [7.987, 1.631, 8.451], [7.657, 6.452, 5.685], [0.04, 3.918, 9.092], [5.44, 9.821, 7.582], [5.764, 9.775, 5.975], [8.961, 4.293, 8.731], [3.617, 9.989, 12.349], [7.039, 8.778, 11.661], [0.523, 1.41, 9.167], [3.611, 1.467, 6.056], [2.461, 5.691, 5.543], [4.638, 7.606, 13.457], [8.666, 0.412, 7.654], [8.382, 1.038, 11.566], [1.766, 6.825, 7.79], [0.9, 10.311, 9.266], [6.324, 6.992, 7.729], [7.87, 4.326, 9.967], [3.6, 3.384, 11.037], [6.371, 1.542, 8.523], [6.106, 6.777, 6.123], [7.584, 7.266, 16.481], [8.414, 3.063, 7.801], [5.112, 5.533, 5.72], [2.237, 10.413, 10.196], [1.471, 6.856, 6.181], [6.368, 8.495, 10.189], [10.415, 9.293, 9.994], [4.819, 0.511, 5.379], [3.02, 4.488, 12.091], [8.879, 8.308, 7.06], [8.585, 2.443, 12.491], [3.632, 4.993, 7.766], [3.628, 3.132, 5.734], [1.166, 6.613, 12.127], [2.617, 5.551, 18.075], [10.267, 2.068, 12.61], [5.922, 8.58, 12.907], [1.202, 9.896, 6.126], [1.726, 8.403, 5.646], [6.478, 4.681, 10.802], [1.096, 9.805, 7.73], [4.09, 7.516, 8.81], [7.354, 10.024, 5.647], [9.854, 0.532, 12.114], [2.523, 3.183, 9.794], [0.94, 2.815, 9.852], [10.402, 6.494, 5.913], [4.014, 9.334, 23.187], [9.271, 9.329, 23.199], [5.161, 0.581, 23.621], [2.489, 9.304, 19.43], [7.068, 4.002, 19.944], [0.235, 2.329, 21.802], [0.556, 2.814, 11.444], [5.487, 5.833, 21.802], [5.157, 4.084, 23.616], [7.403, 1.817, 17.121], [4.011, 5.83, 23.186], [8.017, 2.329, 21.616], [8.886, 0.333, 17.12], [1.352, 0.581, 22.084], [9.148, 1.327, 18.974], [5.521, 2.74, 16.275], [1.786, 8.98, 17.639], [0.641, 5.782, 18.907], [0.238, 9.331, 21.804], [8.012, 5.832, 21.615], [3.612, 2.418, 15.617], [9.424, 4.54, 15.067], [4.079, 0.044, 19.145], [1.347, 7.58, 22.08], [0.495, 3.365, 15.776], [3.666, 2.13, 19.513], [4.109, 7.978, 19.492], [2.721, 0.586, 23.559], [0.492, 2.345, 18.841], [10.414, 7.575, 23.614], [3.91, 5.876, 19.647], [5.157, 7.581, 23.617], [6.722, 4.524, 15.912], [5.704, 8.429, 17.086], [7.975, 0.581, 23.577], [5.729, 6.236, 16.394], [4.012, 2.33, 23.188], [6.513, 0.499, 19.962], [2.76, 5.827, 21.597], [4.272, 4.736, 16.579], [1.348, 4.079, 22.081], [2.766, 9.342, 21.599], [1.512, 0.681, 19.891], [5.492, 9.334, 21.807], [7.24, 2.128, 19.154], [0.008, 1.7, 16.849], [2.718, 4.082, 23.555], [9.269, 2.326, 23.198], [0.232, 5.828, 21.798], [1.442, 7.408, 19.914], [7.972, 7.582, 23.572], [6.602, 4.082, 22.098], [10.414, 4.078, 23.616], [7.549, 9.68, 15.706], [2.765, 2.329, 21.598], [5.305, 2.413, 18.295], [2.718, 7.583, 23.549], [7.611, 9.383, 17.999], [5.746, 9.236, 19.063], [2.668, 0.457, 14.64], [9.266, 5.827, 23.197], [6.72, 7.711, 20.048], [7.971, 4.08, 23.572], [8.021, 9.339, 21.616], [7.42, 5.924, 19.549], [10.418, 0.578, 23.619], [0.481, 7.067, 17.088], [6.607, 0.582, 22.101], [5.665, 5.894, 18.506], [5.491, 2.331, 21.808], [6.602, 7.582, 22.099], [10.104, 9.286, 16.807], [10.49, 4.168, 17.647], [9.251, 6.084, 16.439], [2.942, 4.92, 16.815], [9.129, 6.114, 18.669], [1.164, 9.281, 13.296], [2.356, 2.524, 18.178], [5.167, 3.659, 10.623], [3.677, 1.118, 15.271], [0.944, 4.082, 19.978], [1.981, 4.653, 15.92], [7.116, 8.723, 16.776], [5.288, 6.619, 14.53], [4.901, 0.548, 15.619], [4.108, 4.017, 20.049], [6.568, 2.178, 14.496], [0.621, 8.475, 17.144], [6.372, 0.071, 14.259], [0.076, 8.372, 11.81], [7.612, 3.907, 13.972], [0.302, 2.353, 14.051]]}, "structure_after_r2SCAN": {"cell_angstrom": [10.5, 10.5, 29.0], "elements": "O O O Si O Si O Si O O O Si Si O Si O Si O O Si O O O Si Si O O O Si Si O Si O Si O Si O Si O Si O O Si O Si O O O O Si O O O O O O O O O O Si O Si O Si O O O O O Si O Hf Hf O Hf O O O O O O Hf O Hf Hf O Hf O Hf O O O O O Hf Hf Hf O O Hf O Hf O O O O Hf Hf O O O Hf O O O Hf O O Hf O O O Hf O O O O O O Hf O Hf O O O Hf O O Hf O O Hf O O In B O O O O B O O B O O O O B In In In O", "tags": "11101001101000111110100100000011100101010110010010110101001111001000111022211212212212111122111211121212112121212212112221222121211121221212122111111111111111111111", "positions_angstrom": [[2.532, 5.802, 10.019], [3.509, 1.838, 11.686], [4.677, 0.234, 9.984], [3.048, 6.274, 8.611], [5.86, 5.984, 10.123], [3.704, 4.766, 6.146], [3.866, 1.414, 7.656], [3.464, 0.351, 11.047], [3.624, 8.295, 14.214], [5.513, 8.206, 5.531], [6.783, 4.678, 12.292], [8.765, 9.824, 6.464], [5.03, 0.634, 8.473], [2.208, 0.648, 5.707], [2.623, 9.434, 13.59], [7.203, -0.188, 11.933], [5.674, 7.276, 9.182], [8.446, 7.958, 11.878], [8.346, 1.414, 10.024], [8.962, 6.721, 6.655], [3.764, 6.881, 12.028], [8.94, 5.704, 7.935], [10.147, 10.12, 5.62], [2.502, 5.904, 11.626], [7.987, 1.631, 8.451], [7.657, 6.452, 5.685], [0.04, 3.918, 9.092], [5.44, 9.821, 7.582], [5.764, 9.775, 5.975], [8.961, 4.293, 8.731], [3.646, 9.947, 12.375], [7.05, 8.619, 11.583], [0.488, 1.349, 9.155], [3.611, 1.467, 6.056], [2.461, 5.691, 5.543], [4.605, 7.398, 13.288], [8.666, 0.412, 7.654], [8.384, 0.853, 11.493], [1.766, 6.825, 7.79], [0.872, 10.25, 9.267], [6.324, 6.992, 7.729], [7.85, 4.307, 9.939], [3.57, 3.3, 10.981], [6.371, 1.542, 8.523], [6.106, 6.777, 6.123], [7.462, 6.939, 16.205], [8.414, 3.063, 7.801], [5.112, 5.533, 5.72], [2.18, 10.334, 10.247], [1.471, 6.856, 6.181], [6.383, 8.445, 10.108], [10.395, 9.159, 9.898], [4.819, 0.511, 5.379], [2.991, 4.392, 12.041], [8.879, 8.308, 7.06], [8.603, 2.184, 12.502], [3.632, 4.993, 7.766], [3.628, 3.132, 5.734], [1.06, 6.412, 12.061], [2.477, 5.142, 17.803], [10.295, 1.836, 12.49], [5.894, 8.386, 12.785], [1.202, 9.896, 6.126], [1.726, 8.403, 5.646], [6.428, 4.598, 10.736], [1.096, 9.805, 7.73], [4.09, 7.516, 8.81], [7.354, 10.024, 5.647], [9.886, 0.336, 11.912], [2.498, 3.092, 9.742], [0.911, 2.764, 9.81], [10.402, 6.494, 5.913], [3.746, 8.888, 22.854], [9.002, 8.883, 22.866], [4.892, 0.135, 23.288], [2.28, 8.87, 19.096], [6.871, 3.58, 19.623], [-0.034, 1.883, 21.469], [0.511, 2.737, 11.394], [5.218, 5.387, 21.468], [4.888, 3.638, 23.283], [7.269, 1.479, 16.84], [3.742, 5.384, 22.853], [7.748, 1.883, 21.283], [8.732, -0.063, 16.846], [1.083, 0.135, 21.751], [8.953, 0.887, 18.721], [5.381, 2.475, 16.051], [1.62, 8.532, 17.297], [0.46, 5.356, 18.588], [-0.031, 8.885, 21.47], [7.744, 5.387, 21.282], [3.432, 2.142, 15.486], [9.377, 4.098, 14.81], [3.87, -0.376, 18.843], [1.078, 7.134, 21.747], [0.46, 2.96, 15.586], [3.503, 1.713, 19.218], [3.908, 7.556, 19.182], [2.452, 0.14, 23.226], [0.297, 1.89, 18.596], [10.145, 7.129, 23.281], [3.745, 5.452, 19.374], [4.888, 7.135, 23.284], [6.69, 4.263, 15.752], [5.545, 8.055, 16.784], [7.706, 0.135, 23.244], [5.586, 5.951, 16.134], [3.743, 1.884, 22.855], [6.281, 0.087, 19.653], [2.491, 5.382, 21.264], [4.147, 4.443, 16.242], [1.08, 3.633, 21.748], [2.497, 8.896, 21.266], [1.249, 0.204, 19.572], [5.223, 8.888, 21.474], [7.069, 1.707, 18.878], [-0.143, 1.273, 16.625], [2.449, 3.636, 23.222], [9.0, 1.881, 22.865], [-0.037, 5.382, 21.465], [1.211, 6.994, 19.596], [7.703, 7.136, 23.239], [6.334, 3.636, 21.765], [10.145, 3.632, 23.283], [7.388, 9.347, 15.442], [2.496, 1.883, 21.265], [5.134, 2.037, 18.023], [2.449, 7.137, 23.216], [7.431, 9.017, 17.739], [5.552, 8.827, 18.775], [2.529, 0.096, 14.706], [8.998, 5.381, 22.864], [6.505, 7.269, 19.724], [7.702, 3.634, 23.239], [7.752, 8.893, 21.283], [7.234, 5.492, 19.228], [10.15, 0.132, 23.286], [0.285, 6.639, 16.78], [6.338, 0.136, 21.768], [5.468, 5.478, 18.22], [5.222, 1.885, 21.475], [6.333, 7.136, 21.766], [9.92, 8.867, 16.501], [10.321, 3.736, 17.383], [9.06, 5.656, 16.136], [2.815, 4.599, 16.516], [8.942, 5.672, 18.366], [1.18, 9.046, 13.124], [2.166, 2.101, 17.919], [5.12, 3.586, 10.525], [3.529, 0.822, 15.251], [0.741, 3.657, 19.678], [1.84, 4.358, 15.639], [6.979, 8.368, 16.501], [5.21, 6.287, 14.246], [4.786, 0.312, 15.582], [3.942, 3.591, 19.791], [6.338, 1.924, 14.243], [0.437, 8.045, 16.826], [6.15, -0.177, 14.109], [0.028, 8.183, 11.682], [7.527, 3.601, 13.815], [0.435, 1.912, 13.902]]}, "run_times": ["melt and quench of 2 cells with the learned potential PET-MAD, 64 runs (164 atoms): 2,041 to 6,182 s each on 4 vCPUs (AMD EPYC, Intel Xeon).", "r²SCAN relaxation, 128 runs (164 atoms): 115 to 1,090 s each on 16 vCPUs (AMD EPYC, Intel Xeon).", "HSE06 single point, 4 runs (164 atoms): 442 to 849 s each on 16 vCPUs (AMD EPYC, Intel Xeon)."]}